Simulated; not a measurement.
{"formula": "Cr2Co9Ni", "space_group": "P4/mmm", "property": "relaxed structure and formation energy", "method": {"name": "r²SCAN", "program": "dft", "known_error": "On magnetic metals in our tests, it missed measured formation enthalpies by 0.08 eV per atom and volumes by 2% on average. Its competing phases and elements may have used any of our builds. Put on one zero, their energies agreed within 0.13 meV per atom in nine of ten, but about one magnetic run in fifty ended in another state."}, "notes": ["A learned potential took the relaxation's first steps, and DFT finished it. No distortion of lower symmetry was looked for, except any that an order of spins or orbitals brings, so the crystal may be unstable against one.", "The hull is built from a list of measured and predicted phases of these elements, in the same method. Most of those were relaxed by a learned potential and then loosely by DFT, which in a few left the potential's cell as it was.", "In our tests the cohesive energies of 22 transition metals missed by 0.4 eV per atom on average, and a compound carries its elements' errors in proportion.", "The states at the Fermi level are averaged over about 0.1 eV.", "A label such as Co1 counts that element's sites, in the structure's order.", "The formation energy is relative to antiferromagnetic bcc Cr, ferromagnetic fcc Co (lower in r²SCAN than its usual form) and ferromagnetic fcc Ni.", "Our list of phases has no other structure of this formula, so none was compared.", "r²SCAN puts the magnetic metals Cr, Fe and Co too low in energy beside many of their compounds, so one that has been made can seem unstable, most of all where that element is among its competing phases. In our tests, the formation energies of CoSb, Co₂P, Zr₂Co, HfCo₂, FeGe, FeSi and Cr₃Si lay about 0.1 to 0.2 eV per atom above measured ones, but those of Pt's alloys with Cr or Fe (CrPt₃, FePt, FePt₃ and Fe₃Pt) lay about as far below.", "r²SCAN can give a metal moments that are too large, or that the real one lacks, and can choose the wrong order."], "values": {"formation_energy_eV_per_atom": 0.115, "energy_above_hull_meV_per_atom": 122, "cohesive_energy_eV_per_atom": 4.4, "band_gap_eV": 0.0, "states_at_fermi_level_per_eV_per_atom": 0.84, "unenhanced_sommerfeld_coefficient_mJ_per_K2_per_mol_of_atoms": 1.98, "density_g_per_cm3": 8.73, "volume_Å3_per_atom": 10.99, "magnetic_order": "ferrimagnetic", "kind_of_order_is_decided_in_this_method": true, "net_moment_μB_per_formula_unit": 8.28, "dimensions_of_bonding": 3, "is_polar": false, "nearest_neighbours_Å": {"Co–Co": 2.46, "Co–Ni": 2.46, "Cr–Co": 2.5}, "neighbours": {"Cr": "12 Co (4 at 2.50, 4 at 2.51 and 4 at 2.52 Å) [cuboctahedron]", "Co1": "8 Co at 2.46 Å and 4 Ni at 2.50 Å [cuboctahedron]", "Co2": "8 Co (4 at 2.50 and 4 at 2.51 Å) and 4 Cr at 2.51 Å [cuboctahedron]", "Co3": "4 Cr at 2.50 Å and 8 Co (4 at 2.51 and 4 at 2.52 Å) [cuboctahedron]", "Co4": "8 Co (2 at 2.46, 4 at 2.50 and 2 at 2.52 Å), 2 Ni at 2.46 Å and 2 Cr at 2.52 Å [cuboctahedron]", "Ni": "12 Co (8 at 2.46 and 4 at 2.50 Å) [cuboctahedron]"}, "shortest_distances_of_other_pairs_Å": {"Cr–Ni": 3.52, "Cr–Cr": 3.53, "Ni–Ni": 3.53}, "lowest_mixture_of_other_formulas": [{"formula": "Co", "share_of_atoms": 0.5}, {"formula": "Co3Ni", "space_group": "P6_3/mmc", "share_of_atoms": 0.333, "formation_energy_eV_per_atom": -0.021, "structure_is_from": "the Materials Project"}, {"formula": "Cr", "share_of_atoms": 0.167}], "energy_above_that_mixture_meV_per_atom": 122}, "structure": {"cell": {"a": 3.529, "c": 10.591}, "sites": [["Cr", "2g", 0, 0, 0.3319], ["Co", "1c", 0.5, 0.5, 0], ["Co", "2e", 0, 0.5, 0.5], ["Co", "2h", 0.5, 0.5, 0.3314], ["Co", "4i", 0, 0.5, 0.1621], ["Ni", "1a", 0, 0, 0]], "relaxed_in": "r²SCAN", "before_relaxation": {"source": "a calculated one from the Alexandria database", "space_group": "P4/mmm", "cell": {"a": 3.524, "c": 10.556}, "sites": [["Cr", "2g", 0, 0, 0.3325], ["Co", "1c", 0.5, 0.5, 0], ["Co", "2e", 0, 0.5, 0.5], ["Co", "2h", 0.5, 0.5, 0.3341], ["Co", "4i", 0, 0.5, 0.1663], ["Ni", "1a", 0, 0, 0]]}}, "run_times": {"relaxation_and_ground_state": ["The learned potential PET-OMat, first guess at the structure, which DFT may not use (12 atoms): 8 s on 4 vCPUs (AMD EPYC).", "r²SCAN single point, 85 runs (12 atoms): from 14 s to 4.3 min (both of those: 324 k-points, spin-polarised, light settings) on 4 vCPUs, summing to 2.2 h.", "r²SCAN single point, 5 runs (spin-polarised): from 16 s (12 atoms, 726 k-points) to 79 s (24 atoms, 192 k-points, light settings) on 16 vCPUs (Intel Xeon), summing to 3.5 min.", "r²SCAN relaxation, 2 runs (12 atoms, 288 k-points, spin-polarised): 1.8 min (9 steps) and 4.9 min (2 steps) on 16 vCPUs (AMD EPYC).", "r²SCAN relaxation, with its SCF unconverged (12 atoms, 288 k-points, spin-polarised): 4.3 min on 16 vCPUs (Intel Xeon).", "r²SCAN single point with band energies (12 atoms, 726 k-points, bands at 164 k-points, spin-polarised): 45 s on 16 vCPUs (Intel Xeon).", "Together these used 13 vCPU-hours."]}}